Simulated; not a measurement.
{"material": "amorphous Fe₆₂B₂₆Ti₁₂", "nominal_atomic_percent": {"B": 26.0, "Fe": 62.0, "Ti": 12.0}, "how_its_cells_were_made": "The learned potential PET-OMat-S 1.0 cooled 4 melts of about 100 atoms (starting temperature 2700 to 3100 K) at 73 to 85 K/ps, with its pressure corrected to DFT's, to 45% of their starting temperature, and then to 300 K in a few ps. VASP, in r²SCAN at one k-point, with collinear spin from a ferromagnetic start, then relaxed each glass's atoms and volume at 0 K. So fast a quench leaves more disorder than a real glass has, and the composition may really crystallise or unmix.", "cell": "Number 2 of 4. One cell's values scatter about the glass's.", "atoms_in_the_cell": {"B": 26, "Fe": 62, "Ti": 12}, "structure": {"method": "A learned potential's quench, relaxed in r²SCAN by VASP.", "cubic_cell_side_angstrom": 10.187, "positions_angstrom": {"B": [[7.17, 5.68, 1.81], [2.66, 5.62, 8.98], [2.22, 1.61, 8.45], [2.34, 5.68, 2.16], [1.93, 8.71, 9.28], [8.0, 8.55, 9.09], [6.32, 4.73, 8.18], [4.08, 5.9, 2.12], [7.35, 4.81, 3.66], [0.55, 1.49, 5.06], [5.2, 10.04, 6.83], [6.33, 2.0, 5.05], [3.89, 6.5, 6.26], [0.18, 0.43, 0.77], [9.03, 4.51, 9.57], [8.36, 1.22, 8.25], [4.33, 6.73, 9.25], [7.37, 7.04, 4.69], [1.08, 8.64, 7.66], [6.64, 1.55, 8.9], [4.03, 9.42, 5.75], [7.95, 5.34, 8.36], [4.66, 2.75, 1.01], [7.13, 7.41, 1.93], [1.14, 8.66, 3.93], [9.12, 4.6, 3.97]], "Fe": [[0.5, 0.35, 8.3], [1.05, 2.34, 1.66], [7.82, 3.21, 8.28], [2.35, 2.39, 4.06], [4.39, 5.25, 7.85], [9.81, 2.63, 3.75], [2.81, 7.49, 3.15], [4.18, 8.81, 9.69], [0.9, 4.44, 2.94], [3.15, 1.05, 1.85], [2.86, 9.84, 7.44], [2.81, 6.99, 0.54], [6.91, 2.34, 0.83], [6.93, 0.35, 2.25], [6.99, 8.52, 6.18], [0.76, 6.71, 9.0], [2.12, 3.68, 8.14], [8.72, 5.76, 5.65], [7.37, 2.66, 3.3], [7.97, 3.38, 5.53], [0.72, 0.42, 3.3], [2.51, 7.95, 5.6], [8.86, 9.53, 7.3], [0.75, 6.5, 4.14], [0.52, 6.79, 1.66], [5.23, 0.75, 0.28], [5.77, 10.1, 4.66], [0.37, 7.12, 6.54], [2.92, 2.57, 10.14], [5.85, 6.32, 3.29], [6.38, 9.69, 8.48], [10.02, 8.78, 9.76], [3.99, 4.81, 0.19], [4.32, 1.44, 5.72], [6.76, 8.78, 0.52], [2.1, 5.58, 6.75], [1.97, 1.7, 6.49], [3.2, 3.7, 2.22], [2.8, 7.39, 8.03], [3.5, 3.67, 6.06], [9.01, 1.43, 1.91], [8.65, 6.46, 3.05], [5.69, 4.24, 2.06], [5.76, 3.19, 6.85], [8.27, 0.34, 10.07], [9.55, 1.98, 6.73], [4.85, 8.03, 7.26], [9.2, 8.23, 4.9], [2.09, 0.42, 10.01], [3.04, 9.92, 4.02], [0.72, 9.76, 5.77], [6.92, 1.07, 6.74], [6.41, 6.93, 8.73], [6.96, 4.74, 10.15], [5.34, 3.2, 9.27], [9.9, 4.66, 7.7], [7.1, 8.6, 3.54], [4.87, 7.79, 4.77], [4.38, 1.31, 8.22], [8.54, 7.18, 7.64], [5.48, 3.82, 4.43], [5.51, 6.68, 0.79]], "Ti": [[0.74, 3.98, 5.51], [4.97, 1.72, 3.11], [6.14, 5.71, 6.04], [8.81, 4.05, 1.67], [8.41, 0.6, 4.67], [1.79, 9.05, 1.6], [10.14, 2.38, 9.46], [1.16, 4.66, 0.35], [3.32, 5.38, 4.3], [9.16, 8.96, 2.15], [8.56, 6.67, 0.2], [4.76, 8.84, 2.23]]}}, "density": {"method": "The volume that VASP's r²SCAN gave after the learned potential's quench.", "known_error": "Against 31 measured amorphous metals it was 3% high on average, and its root-mean-square error in a change was 9%.", "g_per_cm3": 6.78}}